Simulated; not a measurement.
{"title": "Hf dissolved in AuAl₂", "series": ["Guests in AuAl₂, on the Al site", "Guests in AuAl₂, on the Au site", "Hf in intermetallic compounds, on a host atom's site"], "method": "Plane-wave PAW DFT in our DFT code, in a neutral periodic cell of the ideal crystal, of fixed size, at 0 K, with no zero-point energy or spin–orbit coupling. The learned potential PET-MAD-S 1.6 proposed starting structures, and gives none of the values. r²SCAN relaxed them with quicker settings: a 2×2×2 k-mesh, a smearing of 0.2 eV, coarser grids, larger cores for a host's late metals, and plane waves that fade out around 390 eV. r²SCAN's energies are single points at those structures, on a 6×6×6 mesh (interpolated from a coarser one) with that cutoff at 450 eV and a search for lower electronic and magnetic states, and are extrapolated from a smearing of 0.1 eV to none. PBEsol, RPBE and optB86b-vdW gave single points on the coarse mesh, with spin only where r²SCAN has moments and with those structures stretched to each one's own lattice, and take r²SCAN's correction for the mesh.", "definitions": "A solution energy is that of putting one guest atom in the crystal, and is positive where that costs energy. The guest comes from hexagonal close-packed Hf. A removed host atom goes to a reservoir at either of two limits. Each is where the host meets that pure element (face-centred cubic Au; face-centred cubic Al) or, if that comes first, where the other element's vacancies cost nothing. Each method has its own limits, which are named as in r²SCAN. These are outer bounds, which ignore antisites, the host's other compounds and any that the guest would form. A relaxation volume is by how much the defect would swell a free crystal, from the cell's pressure. The strain energy is roughly what that swelling would take off the solution energy, and hasn't been taken off. A route's highest saddle includes the making of any vacancy, and so is its activation energy in equilibrium, along its easiest direction. Routes and sites that aren't listed aren't compared, and may be lower.", "known_errors": "These solution energies haven't been checked against measurements. In compounds, activation energies were on average 51% off the measured ones, and 9 of 10 were too high. That misses our mark for the values. In tests, a final mesh 1.6 times as dense moved 9 solution energies by 0.03 eV on average (0.9% of their size, and 0.06 eV at most). Cells of twice the size moved 15 solution energies by 0.05 eV on average (1.4% of their size, and 0.19 eV at most). VASP in our DFT code's place moved 9 solution energies by 0.01 eV on average (0.3% of their size, and 0.03 eV at most).", "host": {"name": "AuAl₂", "structure": "fluorite", "space_group": "Fm-3m (225)", "r²SCAN lattice constants, Å": [6.012, 6.012, 6.012], "r²SCAN bulk modulus, GPa": 118, "supercell": "96 sites, at least 12.02 Å from their images", "formation energy, eV per atom": {"r²SCAN": -0.48, "PBEsol": -0.45, "RPBE": -0.42, "optB86b-vdW": -0.44}, "r²SCAN mean Bader charges, e": {"Au": -3.81, "Al": 1.9}, "r²SCAN chemical potentials, in eV from the pure elements'": {"Au-rich": {"Au": 0.0, "Al": -0.73}, "Al-rich": {"Au": -1.45, "Al": 0.0}}}, "sites": {"on the Au site": {"solution energy, eV": {"against pure Au": {"r²SCAN": 3.91, "PBEsol": 3.81, "RPBE": 3.52, "optB86b-vdW": 3.62}, "Au-rich": {"r²SCAN": 3.91, "PBEsol": 3.81, "RPBE": 3.52, "optB86b-vdW": 3.62}, "Al-rich": {"r²SCAN": 2.46, "PBEsol": 2.45, "RPBE": 2.27, "optB86b-vdW": 2.3}}, "agreement": "r²SCAN, PBEsol, RPBE and optB86b-vdW put its value against pure Au from 3.52 to 3.91 eV, a spread of 10% of r²SCAN's value.", "in r²SCAN": {"guest's nearest atoms' distances, Å": {"Al": [2.66, 2.66, 2.66, 2.66, 3.02, 3.03, 3.03, 3.03]}, "guest's Bader charge, e": 0.12, "guest's Bader volume, Å³": 22.5, "guest's moment, μB": 0.0, "relaxation volume, Å³": 8.3, "those distances in the perfect crystal, Å": {"Al": [2.6, 2.6, 2.6, 2.6, 2.6, 2.6, 2.6, 2.6]}, "guest's distance from the site, Å": 1.06, "largest move of a host atom, Å": 0.49, "strain energy of the fixed cell, eV": 0.01, "atoms around the guest (x y z from it, Å)": "Al 1.85 0.53 1.85; Al 1.85 0.53 -1.85; Al -1.85 0.53 -1.85; Al -1.85 0.53 1.85; Al -1.41 -2.27 -1.41; Al 1.41 -2.27 -1.41; Al -1.41 -2.27 1.42; Al 1.42 -2.27 1.42"}}, "on the Al site": {"solution energy, eV": {"against pure Al": {"r²SCAN": 0.65, "PBEsol": 0.73, "RPBE": 0.68, "optB86b-vdW": 0.75}, "Au-rich": {"r²SCAN": -0.07, "PBEsol": 0.05, "RPBE": 0.05, "optB86b-vdW": 0.09}, "Al-rich": {"r²SCAN": 0.65, "PBEsol": 0.73, "RPBE": 0.68, "optB86b-vdW": 0.75}}, "agreement": "r²SCAN, PBEsol, RPBE and optB86b-vdW put its value against pure Al from 0.65 to 0.75 eV, a spread of 15% of r²SCAN's value.", "in r²SCAN": {"guest's nearest atoms' distances, Å": {"Au": [2.67, 2.67, 2.67, 2.67], "Al": [3.05, 3.05, 3.05, 3.05, 3.05, 3.05]}, "guest's Bader charge, e": 1.74, "guest's Bader volume, Å³": 14.7, "guest's moment, μB": 0.0, "relaxation volume, Å³": 9.0, "those distances in the perfect crystal, Å": {"Au": [2.6, 2.6, 2.6, 2.6], "Al": [3.01, 3.01, 3.01, 3.01, 3.01, 3.01]}, "guest's distance from the site, Å": 0.0, "largest move of a host atom, Å": 0.07, "strain energy of the fixed cell, eV": 0.02, "atoms around the guest (x y z from it, Å)": "Au 1.54 -1.54 -1.54; Au -1.54 1.54 -1.54; Au -1.54 -1.54 1.54; Au 1.54 1.54 1.54; Al 0.00 -3.05 0.00; Al 0.00 0.00 -3.05; Al -3.05 0.00 0.00; Al 3.05 0.00 0.00; Al 0.00 3.05 0.00; Al 0.00 0.00 3.05"}}}, "compared": {"Au-rich": {"lowest of these sites": {"r²SCAN": "Al site", "PBEsol": "Al site", "RPBE": "Al site", "optB86b-vdW": "Al site"}, "each route's highest saddle over the guest on its lowest site, eV": {"by Al vacancies": {"r²SCAN": 2.16, "PBEsol": 2.06, "RPBE": 1.57, "optB86b-vdW": 1.9}}}, "Al-rich": {"lowest of these sites": {"r²SCAN": "Al site", "PBEsol": "Al site", "RPBE": "Al site", "optB86b-vdW": "Al site"}, "each route's highest saddle over the guest on its lowest site, eV": {"by Al vacancies": {"r²SCAN": 2.89, "PBEsol": 2.74, "RPBE": 2.19, "optB86b-vdW": 2.56}}}}, "run_times": ["r²SCAN relaxation of the perfect supercell, in our DFT code (96 atoms): 43 s on 16 vCPUs (AMD EPYC).", "r²SCAN single points at the full cutoff, on the fine mesh with a search for lower electronic states, and on the coarse mesh, in our DFT code, 3 runs (96 atoms): 25 to 35 s each on one H100.", "single points in PBEsol, RPBE, optB86b-vdW, in our DFT code, 3 runs (96 atoms): 10 to 14 s each on one H100.", "relaxations of a reference crystal or molecule in each functional, in our DFT code, 8 runs (1 to 3 atoms): 5 to 24 s each on 8 vCPUs (AMD EPYC, Intel Xeon).", "a search for single sites' forms with the learned potential PET-MAD-S 1.6, which only proposes structures, 2 runs (96 atoms): 69 to 95 s each on 4 vCPUs (AMD EPYC).", "r²SCAN relaxations of one site, in our DFT code, 2 runs (96 atoms): 49 to 70 s each on 8 vCPUs (AMD EPYC 9755)."]}